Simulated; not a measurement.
{"formula": "ZrFe5Ga7", "space_group": "Imm2", "property": "magnetic ground state among collinear orders", "method": {"name": "r²SCAN", "program": "dft", "known_error": "On metals of V to Ni other than oxides and halides in our tests, it told rightly whether a magnet has a net moment or is an antiferromagnet in 82 of 96, made strong magnets' net moments 14% too large on average, and gave moments to 13 of 22 that have no magnetic order. Its competing phases and elements may have used any of our builds. Put on one zero, their energies agreed within 0.13 meV per atom in nine of ten, but about one magnetic run in fifty ended in another state."}, "notes": ["The moments are spins alone, and a site's is that within a sphere whose radius is about 0.4 of its atom's shortest bond.", "A label such as Fe1 counts that element's sites, in the structure's order.", "Moments that are too large can reverse the polarisation's sign, as they do in iron.", "r²SCAN puts the magnetic metals Cr, Fe and Co too low in energy beside many of their compounds, so one that has been made can seem unstable, most of all where that element is among its competing phases.", "In our tests r²SCAN made most magnetic metals' net moments too large, a few by over half. A weak moment can be several times too large, and even a large one may not be real."], "caution": "Some of these results are doubtful; see the notes after them.", "structure": {"cell": {"a": 5.033, "b": 8.554, "c": 8.55}, "sites": [["Zr", "2a", 0, 0, 0], ["Fe", "2b", 0, 0.5, 0.2647], ["Fe", "8e", 0.2474, 0.2508, 0.7541], ["Ga", "2a", 0, 0, 0.3398], ["Ga", "2a", 0, 0, 0.672], ["Ga", "2b", 0, 0.5, 0.734], ["Ga", "4d", 0, 0.303, 0.4979], ["Ga", "4d", 0, 0.3369, 0.0106]], "relaxed_in": "r²SCAN", "starting_structure": "a calculated one from the Alexandria database"}, "values": {"magnetic_order": "ferromagnetic", "kind_of_order_is_decided_in_this_method": true, "net_moment_μB_per_formula_unit": 11.41, "magnetisation_T": 0.72, "site_moments_μB": {"Zr": -0.13, "Fe1": 2.7, "Fe2": 2.44, "Ga1": -0.04, "Ga2": -0.04, "Ga3": -0.05, "Ga4": -0.06, "Ga5": -0.06}, "spin_polarisation_at_fermi_level_percent": -21, "list_of_orders": [{"order": "parallel spins", "energy_meV_per_magnetic_atom": 0}, {"order": "spins opposed in none of the Fe2–Fe2 pairs at 2.49 Å, none of the Fe1–Fe2 pairs at 2.50 Å, 1/3 of the Fe2–Fe2 pairs at 4.27 Å and half of the Fe1–Fe2 pairs at 4.86 Å", "energy_meV_per_magnetic_atom": 14.9}, {"order": "spins opposed in none of the Fe2–Fe2 pairs at 2.49 Å, none of the Fe1–Fe2 pairs at 2.50 Å, 2/3 of the Fe2–Fe2 pairs at 4.27 Å and all of the Fe1–Fe2 pairs at 4.86 Å", "energy_meV_per_magnetic_atom": 25}, {"order": "spins opposed in all of the Fe2–Fe2 pairs at 2.49 Å, none of the Fe1–Fe2 pairs at 2.50 Å, 2/3 of the Fe2–Fe2 pairs at 4.27 Å and half of the Fe1–Fe2 pairs at 4.86 Å", "energy_meV_per_magnetic_atom": 122}]}, "ground_state": {"method": "r²SCAN", "program": "dft", "energy_above_hull_meV_per_atom": 20}, "notes_on_the_results": {"notes": ["By their coarse meshes of k-points, the list's energies can be several meV off.", "The polarisation is averaged over about 0.1 eV, and is negative since it favours the minority spin.", "This is the lowest state found from 13 collinear starts. The list's distances and energies, per Fe, are from rougher runs with fewer k-points, on the structure relaxed from parallel spins. With the two compared states relaxed and with the full k-points, the best other state of short period (spins opposed in none of the Fe2–Fe2 pairs at 2.49 Å, none of Fe1–Fe2 at 2.50 Å, 2/3 of Fe2–Fe2 at 4.27 Å and all of Fe1–Fe2 at 4.86 Å) lies 18.1 meV per Fe higher. An order that turns over less often, as with two layers up and two down, or unevenly, as with one spin in four, lies closer to parallel spins, at +13.1 meV per Fe with the full k-points, but isn't counted as the best other state. The list leaves out further states, from +32 up."]}}